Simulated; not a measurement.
{"material": "amorphous Ta₅₂La₄₈ oxide", "family": "optical oxide films and glasses", "design": {"base": "Ta", "second": "La", "second_percent": 48, "third": null, "third_percent": 0, "fourth": null, "fourth_percent": 0}, "nominal_atomic_percent": {"La": 15.89, "O": 66.89, "Ta": 17.22}, "method": "One cell of this glass, which learned potentials quenched from the melt and DFT then relaxed. One cell's values scatter about the glass's. Springs kept the hot anions from pairing. So fast a quench leaves more disorder than a real glass has, and the composition may really crystallise or unmix. VASP then calculated the cells in r²SCAN+rVV10 at one k-point, without spin. A cell counts as relaxed if no force is over 0.15 eV/Å. A learned potential proposes how the ions follow a strain or a field, and directions in which it slides are pinned. That can leave one cell's modulus a fifth too high. The moduli are Voigt's averages, an upper bound. Neighbours are counted within 1.32 times the cation's usual distance to its three nearest anions, and their means are over the cations. The mean bond length averages each kind of bond's median. The formation energy is from the elements' crystals and molecules, whose runs had their own cutoff and k-meshes, with no correction. The electrons' responses are plain r²SCAN's. The spectrum is of independent electrons on a finer mesh, with the empty bands raised by HSE06's shift. Tauc's line is fitted where α is 30,000 to 200,000 per cm, and no gap is given where it ends well below the cells' lowest transitions. The index is at 633 nm, from ε∞ in a finite field, with that spectrum's dispersion.", "check_against_measurements": {"summary": "Against measurements on dense films and bulk glasses of oxides and oxynitrides, this method's mean error, and its root-mean-square error in a change, were: density 1% low and 5% (45 cases); Young's modulus 18% low and 21% (29 cases); index 1% high and 3% (34 cases); dielectric constant κ 3% low and 37% (76 cases); Tauc gap 13% low and 23% (31 cases, and 1 with no value). Over amorphous materials of all sorts, they were 1% high and 2% for 50 bond lengths, and 1% high and 13% for 53 coordination numbers. No formation energy or thermal conductivity was compared.", "properties": {"density": {"bar": "met", "least_change_taken_as_resolved": "12%"}, "Young's modulus": {"bar": "missed, with an error in a change of 21% (23% among films), against a bar of 11% and 64% for predicting no change", "least_change_taken_as_resolved": "26%"}, "refractive index": {"bar": "missed, with an error in a change of 4.1% among films, against a bar of 3.5% and 19% for predicting no change", "least_change_taken_as_resolved": "7%"}, "dielectric constant κ": {"bar": "missed, with an error in a change of 37% (45% among films), against a bar of 15% and 90% for predicting no change", "least_change_taken_as_resolved": "57%"}, "Tauc gap": {"bar": "missed, with an error in a change of 23%, against a bar of 9% and 39% for predicting no change", "least_change_taken_as_resolved": "26%"}, "mean bond length": {"bar": "missed, with an error in a change of 2.7% among films, against a bar of 2% and 22% for predicting no change", "least_change_taken_as_resolved": "4%"}, "mean coordination number": {"bar": "missed, with an error in a change of 13% (15% among films), against a bar of 10% and 69% for predicting no change", "least_change_taken_as_resolved": "17%"}}}, "known_limit": "In the comparison with measurements, five of nine films with much La or Zr had a calculated κ of 1.6 to 1.8 times the measured one, though two of LaLuO₃ had a third too little. So a rise in κ that comes from adding either may not be real.", "atoms_in_the_cell": {"La": 17, "O": 68, "Ta": 17}, "density_g_per_cm3": 7.309, "youngs_modulus_gpa": 90.62, "mean_coordination": 6.735, "mean_bond_length_angstrom": 2.273, "formation_energy_ev_per_atom": -3.458, "bulk_modulus_gpa": 80.66, "shear_modulus_gpa": 34.515, "failures": [], "structure_from_the_learned_potential": {"cubic_cell_side_angstrom": 11.594, "positions_angstrom": {"La": [[3.486, 6.073, 10.504], [8.723, 8.049, 7.801], [5.786, 10.695, 2.298], [11.253, 4.737, 5.789], [7.158, 10.868, 5.888], [11.21, 9.174, 0.352], [8.6, 1.912, 0.456], [2.037, 0.134, 2.477], [5.836, 5.586, 2.489], [11.03, 0.47, 9.284], [8.808, 4.084, 8.618], [3.559, 1.659, 10.712], [8.055, 6.743, 11.334], [10.677, 5.712, 2.266], [3.166, 5.629, 6.667], [8.699, 2.452, 4.299], [2.749, 1.049, 6.811]], "O": [[10.391, 3.963, 3.948], [0.479, 4.226, 10.563], [0.334, 0.078, 6.969], [3.949, 9.374, 9.531], [7.144, 6.473, 4.434], [9.609, 8.923, 2.348], [1.798, 4.991, 4.519], [1.695, 2.259, 3.653], [1.472, 3.411, 6.786], [1.225, 4.419, 1.666], [5.965, 1.817, 10.867], [4.359, 1.056, 2.671], [6.357, 8.946, 7.417], [9.193, 6.232, 9.381], [3.824, 11.122, 0.274], [4.307, 2.066, 5.426], [3.663, 9.584, 2.925], [1.656, 1.869, 9.151], [3.481, 8.062, 0.41], [8.349, 1.084, 9.736], [11.182, 9.934, 4.415], [10.836, 1.704, 11.179], [11.043, 8.825, 6.646], [7.825, 8.795, 10.018], [4.276, 6.962, 8.421], [3.594, 6.475, 2.567], [2.456, 11.18, 4.847], [8.417, 6.561, 2.187], [7.856, 10.223, 3.389], [1.374, 7.098, 10.383], [10.801, 8.274, 9.29], [6.466, 11.117, 9.053], [4.511, 1.393, 8.475], [9.278, 10.643, 7.525], [1.054, 6.83, 6.254], [10.483, 6.733, 0.027], [1.752, 9.637, 1.174], [8.108, 4.211, 10.94], [1.335, 10.462, 10.329], [5.899, 5.757, 11.573], [3.741, 10.333, 6.935], [2.538, 4.729, 8.791], [11.405, 5.318, 8.282], [10.652, 6.821, 4.442], [0.844, 7.38, 2.079], [1.978, 8.458, 4.238], [11.213, 11.046, 1.938], [8.417, 8.675, 5.28], [1.758, 1.88, 0.781], [4.177, 3.801, 3.022], [3.871, 8.013, 6.075], [6.546, 3.434, 9.042], [6.667, 1.029, 4.05], [4.203, 3.857, 11.021], [6.648, 3.738, 4.145], [9.776, 10.65, 10.701], [6.404, 8.258, 2.555], [9.529, 0.151, 4.986], [5.309, 10.206, 4.701], [9.09, 0.868, 2.491], [10.795, 2.739, 8.33], [7.536, 6.088, 7.301], [5.238, 4.894, 6.131], [10.289, 3.523, 1.287], [7.278, 11.06, 0.384], [6.554, 3.406, 1.33], [8.588, 4.021, 6.123], [7.161, 1.416, 7.053]], "Ta": [[8.041, 8.133, 3.431], [0.286, 8.02, 5.096], [2.593, 7.999, 2.223], [11.244, 6.598, 9.813], [7.018, 5.168, 5.775], [9.78, 10.789, 3.114], [3.552, 9.654, 4.985], [2.884, 9.741, 11.082], [0.277, 3.043, 0.405], [10.613, 10.663, 6.214], [7.89, 10.684, 10.299], [6.401, 1.466, 8.746], [2.279, 3.896, 3.144], [4.583, 8.735, 7.8], [5.226, 2.247, 3.884], [0.973, 3.586, 8.616], [6.158, 3.789, 11.115]]}}, "structure_relaxed_by_dft": {"cubic_cell_side_angstrom": 11.402, "positions_angstrom": {"La": [[3.438, 5.734, 10.418], [8.78, 7.909, 7.717], [5.627, 10.357, 2.164], [10.889, 4.374, 5.727], [6.879, 10.544, 5.879], [10.681, 9.182, 0.244], [8.732, 1.813, 0.456], [1.851, 11.312, 2.349], [5.671, 5.708, 2.568], [11.068, 0.638, 9.025], [8.846, 3.932, 8.681], [3.582, 1.143, 10.542], [7.862, 6.599, 11.277], [10.474, 5.414, 2.358], [3.034, 5.612, 6.057], [8.188, 2.264, 4.469], [2.899, 1.309, 6.421]], "O": [[9.836, 3.791, 3.92], [0.976, 4.539, 10.354], [0.541, 0.069, 6.795], [3.666, 9.423, 9.38], [6.986, 6.485, 4.516], [9.465, 8.782, 2.313], [1.488, 4.669, 4.28], [1.261, 1.965, 3.292], [1.738, 3.433, 6.571], [1.42, 4.3, 1.538], [5.896, 1.609, 10.625], [4.125, 1.142, 2.008], [6.475, 8.735, 7.421], [9.207, 6.09, 9.485], [3.564, 10.456, 0.416], [3.68, 2.629, 4.425], [3.471, 9.43, 2.916], [1.748, 2.023, 9.019], [3.399, 7.526, 0.794], [8.176, 1.266, 9.332], [11.032, 9.834, 4.256], [10.591, 2.503, 10.332], [10.908, 8.634, 6.462], [8.054, 8.771, 9.995], [4.741, 7.005, 8.878], [3.645, 6.589, 3.481], [2.708, 11.168, 4.706], [8.287, 6.286, 2.148], [7.692, 10.025, 3.356], [1.576, 7.382, 10.252], [10.734, 8.189, 9.24], [6.356, 10.969, 8.759], [4.414, 1.47, 8.247], [9.31, 10.525, 7.579], [0.723, 6.447, 5.894], [10.533, 6.635, 0.188], [1.408, 9.055, 1.255], [7.962, 3.991, 11.002], [1.153, 10.303, 10.311], [5.75, 5.475, 0.081], [4.213, 10.395, 6.725], [2.564, 5.039, 8.329], [11.205, 5.294, 8.212], [9.903, 6.854, 4.297], [0.769, 7.087, 2.934], [1.967, 8.484, 4.573], [10.843, 11.03, 1.787], [8.346, 8.684, 5.299], [1.546, 1.575, 0.438], [4.015, 3.981, 2.36], [3.716, 7.937, 6.43], [6.429, 3.46, 8.968], [6.119, 0.965, 3.856], [4.081, 3.5, 10.762], [6.382, 3.811, 4.099], [9.633, 11.034, 10.609], [6.481, 8.038, 2.318], [9.35, 0.139, 4.982], [5.357, 9.508, 4.491], [8.709, 0.913, 2.568], [10.846, 2.834, 7.69], [7.6, 5.992, 7.308], [5.166, 4.839, 6.352], [10.422, 3.224, 1.335], [7.133, 10.877, 0.282], [6.303, 2.959, 1.495], [8.345, 3.838, 6.23], [6.901, 1.455, 6.69]], "Ta": [[8.04, 7.94, 3.489], [0.125, 7.769, 4.766], [2.556, 7.785, 2.518], [11.217, 6.51, 9.788], [6.893, 5.094, 5.828], [9.534, 10.676, 3.116], [3.588, 9.527, 5.087], [2.504, 9.155, 10.907], [0.515, 3.11, 0.232], [10.536, 10.476, 6.138], [7.807, 10.653, 10.003], [6.304, 1.559, 8.457], [2.26, 3.5, 3.128], [4.695, 8.589, 7.957], [5.111, 2.367, 3.067], [1.144, 3.72, 8.384], [6.005, 3.527, 11.008]]}}, "run_times": ["melt and quench on the learned potential PET-MAD-S 1.6 (with VASP's single points, to correct its pressure), 6 runs (102 to 103 atoms): 7,578 to 10,361 s each on 4 vCPUs (AMD EPYC).", "r²SCAN+rVV10 relaxation in VASP, 6 runs (102 to 103 atoms): 1,055 to 4,149 s each on 16 vCPUs (AMD EPYC).", "r²SCAN response to a field in VASP, 4 runs (102 to 103 atoms): 3,507 to 4,690 s each on 16 vCPUs (AMD EPYC).", "r²SCAN+rVV10 force constants in VASP, 4 runs (102 to 103 atoms): 1,129 to 1,327 s each on 16 vCPUs (AMD EPYC).", "r²SCAN+rVV10 elastic constants in VASP, 6 runs (102 to 103 atoms): 1,438 to 5,231 s each on 16 vCPUs (AMD EPYC, Intel Xeon).", "HSE06 levels in VASP, 4 runs (102 to 103 atoms): 390 to 708 s each on 16 vCPUs (AMD EPYC, Intel Xeon).", "r²SCAN optical spectrum in VASP, 4 runs (102 to 103 atoms): 1,143 to 1,573 s each on 16 vCPUs (AMD EPYC).", "r²SCAN response to a field in VASP (again, by damped steps, as the Born charges had missed their sum rule) (103 atoms): 4,617 s on 16 vCPUs (AMD EPYC)."]}